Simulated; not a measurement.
{"material": "Im-3m K(100) on Pmmn RuB₂(110)", "family": "joints between two conductors", "design": {"substrate": "RuB2", "film": "K", "fit": 1}, "method": "One abrupt interface between two stoichiometric slabs in vacuum, at 0 K, with the film strained to the substrate. Indices are on the axes of each space group's standard setting. Each crystal was relaxed beforehand in r²SCAN+rVV10 in VASP. The learned potential PET-MAD ranked its faces and endings, and with D3 chose the arrangement, and but for magnetic metals and some other magnets set the film's thinning and inner displacements and each slab's far face, which DFT holds as they are. r²SCAN+rVV10 in our DFT code (PAW, 480 eV, dipole correction) relaxed up to 6 Å on each side of the interface, and the same atoms of each slab alone, for up to three pairs of endings. The values are those of the pair with the highest work of separation less the cost of its two cuts, which is the potential's less what the bare slabs gain in DFT.", "check_against_measurements": {"summary": "The works were compared with published values for 30 pairs. The 6 pairs of solid elements, whose values rest on estimated surface energies, were 0.27 J/m² off (root mean square), but the 24 of a metal on a carbide, nitride or boride, mostly measured as liquid drops and then raised by 28% (the median by which the solid metals' calculated surface energies exceed their liquids' measured surface tensions), were 1.3 J/m² too high on average, and their differences hardly beat predicting none (1.15 against 1.26 J/m²). The work functions of 41 faces, nearly all of elements, were 0.31 eV off, and 0.11 eV too low on average. Works between other compounds, and the distance, are unchecked. About a fifth of the library was added after this comparison: most of its magnets, ordered alloys and semimetals, every crystal of over 24 atoms, and those with Pr, Nd or a noble gas.", "properties": {"work of separation": {"bar": "missed, with an error in a change of 1.18 J/m², against a bar of 0.45 and 1.44 for predicting no change", "least_change_taken_as_resolved": "1.45 J/m²"}, "contact potential": {"bar": "missed, with an error in a change of 0.41 eV, against a bar of 0.30 and 0.82 for predicting no change", "least_change_taken_as_resolved": "0.45 eV"}}}, "warnings": ["Nothing tests how far the two crystals would react in time, or whether this interface could be grown. Other faces, endings or oxygen contents can give very different values."], "caution": "Some of these results are doubtful; see the notes after them.", "substrate": {"formula": "RuB2", "space_group": "Pmmn", "lattice_lengths_A": [2.861, 4.645, 4.038], "face": "(110)", "cells_in_the_ending": 1, "outer_planes_before_relaxing": "B₂, Ru₂ at 0.5 Å, B₂ at 1.0 Å, B₂ at 2.4 Å", "on_the_relaxed_bare_face": "each element's outermost atom lies at a depth of 0.0 Å for B and 0.4 Å for Ru", "bare_work_function_eV": 5.4}, "film": {"formula": "K", "space_group": "Im-3m", "lattice_lengths_A": [5.304, 5.304, 5.304], "face": "(100)", "cells_in_the_ending": 1, "outer_planes_before_relaxing": "K, K at 2.7 Å", "note": "The lattice lengths are the unstrained crystal's, and the bare levels the strained film's.", "bare_work_function_eV": 2.19}, "fit": "3 cells of K(100) on 4 of RuB₂(110), with [001] along [1-10], in 88.1 Å² and 135 atoms; the film is strained by +2.9% and +1.5% in the plane and −2.7% along its normal", "values": {"work_of_separation_J_per_m2": 1.18, "shortest_distance_across_A": 2.95, "contact_potential_eV": -3.21}, "standard_errors": {}, "definitions": {"work_of_separation_J_per_m2": "The energy to part the interface into two relaxed slabs, with the film still strained.", "shortest_distance_across_A": "The shortest distance between an atom of the substrate and one of the film.", "contact_potential_eV": "The film's work function less the substrate's, on the bare faces that join."}, "search": ["the learned potential PET-MAD, with D3's dispersion, relaxed 32 placings, and has a work of separation of 1.09 J/m² for this one", "RuB₂ ends, before relaxing and in one cell of its face, in B₂, Ru₂ at 0.5 Å, B₂ at 1.0 Å, B₂ at 2.4 Å"], "other_endings": [], "bonding": "shortest distance across 2.95 Å (K–B, the film's atom first); contacts within 1.17 times their covalent radii and 0.7 Å of both atoms' shortest: K–B 11.3 per nm² at 2.95–3.22 Å, K–Ru 7.9 per nm² at 3.31–3.56 Å", "structure": {"cell_A": [[0.0, 5.455, 0.0], [-16.151, 0.0, 0.0], [0.0, 0.0, 35.84]], "symbols": "B B Ru Ru B B B B Ru Ru B B B B Ru Ru B B B B Ru Ru B B B B Ru Ru B B B B Ru Ru B B B B Ru Ru B B B B Ru Ru B B B B Ru Ru B B B B Ru Ru B B B B Ru Ru B B B B Ru Ru B B B B Ru Ru B B B B Ru Ru B B B B Ru Ru B B B B Ru Ru B B B B Ru Ru B B B B Ru Ru B B B B Ru Ru B B B B Ru Ru B B K K K K K K K K K K K K K K K", "substrate_atoms": 120, "positions_from_the_learned_potential_A": [[-9.51, 1.45, 6.5], [-10.67, 4.18, 6.5], [-11.49, 0.61, 6.89], [-8.69, 3.34, 6.89], [-10.67, 2.57, 7.16], [-9.51, 5.3, 7.16], [-9.54, 2.94, 8.79], [-10.65, 0.21, 8.79], [-11.5, 2.17, 9.3], [-8.69, 4.9, 9.3], [-10.64, 4.12, 9.74], [-9.54, 1.39, 9.74], [-9.54, 4.45, 11.22], [-10.65, 1.73, 11.22], [-11.5, 3.68, 11.69], [-8.69, 0.95, 11.69], [-10.65, 0.18, 12.17], [-9.54, 2.91, 12.17], [-9.55, 0.52, 13.65], [-10.65, 3.24, 13.65], [-11.5, 5.19, 14.09], [-8.69, 2.47, 14.09], [-10.65, 1.69, 14.59], [-9.54, 4.42, 14.59], [-9.52, 2.07, 16.19], [-10.68, 4.79, 16.2], [-11.49, 1.28, 16.51], [-8.7, 4.02, 16.51], [-10.68, 3.19, 16.91], [-9.51, 0.47, 16.83], [-5.47, 1.45, 6.5], [-6.64, 4.18, 6.5], [-7.46, 0.61, 6.89], [-4.65, 3.34, 6.89], [-6.63, 2.57, 7.16], [-5.48, 5.3, 7.16], [-5.5, 2.94, 8.79], [-6.61, 0.21, 8.79], [-7.46, 2.17, 9.3], [-4.65, 4.9, 9.3], [-6.61, 4.12, 9.74], [-5.5, 1.39, 9.74], [-5.5, 4.45, 11.22], [-6.61, 1.73, 11.22], [-7.46, 3.68, 11.69], [-4.66, 0.95, 11.69], [-6.61, 0.18, 12.17], [-5.5, 2.91, 12.17], [-5.51, 0.52, 13.65], [-6.61, 3.25, 13.65], [-7.46, 5.19, 14.09], [-4.66, 2.47, 14.1], [-6.61, 1.69, 14.6], [-5.51, 4.42, 14.6], [-5.49, 2.07, 16.2], [-6.65, 4.8, 16.19], [-7.46, 1.29, 16.52], [-4.67, 4.03, 16.52], [-6.66, 3.2, 16.88], [-5.48, 0.46, 16.88], [-1.43, 1.45, 6.5], [-2.6, 4.18, 6.5], [-3.42, 0.61, 6.89], [-0.61, 3.34, 6.89], [-2.59, 2.57, 7.16], [-1.44, 5.3, 7.16], [-1.46, 2.94, 8.79], [-2.57, 0.21, 8.79], [-3.42, 2.17, 9.3], [-0.61, 4.9, 9.3], [-2.57, 4.12, 9.74], [-1.47, 1.39, 9.74], [-1.46, 4.45, 11.22], [-2.58, 1.73, 11.22], [-3.42, 3.68, 11.69], [-0.62, 0.95, 11.69], [-2.58, 0.18, 12.17], [-1.46, 2.91, 12.17], [-1.47, 0.52, 13.65], [-2.57, 3.25, 13.65], [-3.43, 5.19, 14.09], [-0.62, 2.47, 14.1], [-2.58, 1.69, 14.6], [-1.47, 4.42, 14.6], [-1.45, 2.07, 16.2], [-2.61, 4.79, 16.19], [-3.42, 1.29, 16.52], [-0.63, 4.03, 16.52], [-2.62, 3.2, 16.91], [-1.44, 0.46, 16.87], [-13.55, 1.45, 6.5], [-14.71, 4.18, 6.5], [-15.53, 0.61, 6.89], [-12.73, 3.34, 6.89], [-14.71, 2.57, 7.16], [-13.55, 5.3, 7.16], [-13.57, 2.94, 8.79], [-14.69, 0.21, 8.79], [-15.53, 2.17, 9.3], [-12.73, 4.9, 9.3], [-14.68, 4.12, 9.74], [-13.58, 1.39, 9.74], [-13.58, 4.45, 11.22], [-14.69, 1.73, 11.22], [-15.53, 3.68, 11.69], [-12.73, 0.95, 11.69], [-14.69, 0.18, 12.17], [-13.58, 2.91, 12.17], [-13.58, 0.52, 13.65], [-14.69, 3.24, 13.65], [-15.54, 5.19, 14.09], [-12.73, 2.47, 14.1], [-14.69, 1.69, 14.6], [-13.58, 4.42, 14.6], [-13.56, 2.07, 16.2], [-14.72, 4.79, 16.19], [-15.53, 1.29, 16.52], [-12.74, 4.03, 16.52], [-14.73, 3.2, 16.91], [-13.56, 0.46, 16.88], [-11.89, 1.8, 29.34], [-9.2, 4.52, 26.76], [-11.89, 1.8, 24.18], [-9.22, 5.36, 19.66], [-12.98, 2.05, 19.35], [-6.5, 1.8, 29.34], [-3.81, 4.52, 26.76], [-6.51, 1.8, 24.18], [-3.6, 4.64, 22.15], [-5.31, 2.08, 19.35], [-1.12, 1.8, 29.34], [-14.58, 4.52, 26.76], [-1.12, 1.8, 24.18], [-14.78, 4.62, 22.15], [-1.05, 1.98, 19.35]], "relaxed_positions_A": [[-9.51, 1.45, 6.5], [-10.67, 4.18, 6.5], [-11.49, 0.61, 6.89], [-8.69, 3.34, 6.89], [-10.67, 2.57, 7.16], [-9.51, 5.3, 7.16], [-9.54, 2.94, 8.79], [-10.65, 0.21, 8.79], [-11.5, 2.17, 9.3], [-8.69, 4.9, 9.3], [-10.64, 4.12, 9.74], [-9.54, 1.39, 9.74], [-9.54, 4.45, 11.22], [-10.65, 1.73, 11.22], [-11.5, 3.68, 11.69], [-8.69, 0.95, 11.69], [-10.65, 0.18, 12.17], [-9.54, 2.91, 12.17], [-9.55, 0.53, 13.66], [-10.65, 3.26, 13.66], [-11.51, 5.19, 14.09], [-8.68, 2.47, 14.09], [-10.65, 1.7, 14.61], [-9.54, 4.43, 14.61], [-9.52, 2.07, 16.19], [-10.67, 4.78, 16.21], [-11.48, 1.29, 16.5], [-8.69, 4.02, 16.5], [-10.66, 3.2, 16.97], [-9.52, 0.48, 16.89], [-5.47, 1.45, 6.5], [-6.64, 4.18, 6.5], [-7.46, 0.61, 6.89], [-4.65, 3.34, 6.89], [-6.63, 2.57, 7.16], [-5.48, 5.3, 7.16], [-5.5, 2.94, 8.79], [-6.61, 0.21, 8.79], [-7.46, 2.17, 9.3], [-4.65, 4.9, 9.3], [-6.61, 4.12, 9.74], [-5.5, 1.39, 9.74], [-5.5, 4.45, 11.22], [-6.61, 1.73, 11.22], [-7.46, 3.68, 11.69], [-4.66, 0.95, 11.69], [-6.61, 0.18, 12.17], [-5.5, 2.91, 12.17], [-5.51, 0.53, 13.66], [-6.61, 3.26, 13.66], [-7.47, 5.2, 14.1], [-4.65, 2.47, 14.1], [-6.61, 1.7, 14.61], [-5.5, 4.43, 14.61], [-5.48, 2.07, 16.2], [-6.63, 4.8, 16.18], [-7.46, 1.3, 16.52], [-4.66, 4.03, 16.5], [-6.64, 3.21, 16.91], [-5.49, 0.46, 16.93], [-1.43, 1.45, 6.5], [-2.6, 4.18, 6.5], [-3.42, 0.61, 6.89], [-0.61, 3.34, 6.89], [-2.59, 2.57, 7.16], [-1.44, 5.3, 7.16], [-1.46, 2.94, 8.79], [-2.57, 0.21, 8.79], [-3.42, 2.17, 9.3], [-0.61, 4.9, 9.3], [-2.57, 4.12, 9.74], [-1.47, 1.39, 9.74], [-1.46, 4.45, 11.22], [-2.58, 1.73, 11.22], [-3.42, 3.68, 11.69], [-0.62, 0.95, 11.69], [-2.58, 0.18, 12.17], [-1.46, 2.91, 12.17], [-1.47, 0.53, 13.66], [-2.57, 3.26, 13.66], [-3.43, 5.2, 14.1], [-0.61, 2.47, 14.1], [-2.57, 1.7, 14.62], [-1.47, 4.43, 14.61], [-1.44, 2.07, 16.2], [-2.6, 4.79, 16.2], [-3.41, 1.3, 16.52], [-0.62, 4.03, 16.51], [-2.59, 3.21, 16.94], [-1.45, 0.46, 16.93], [-13.55, 1.45, 6.5], [-14.71, 4.18, 6.5], [-15.53, 0.61, 6.89], [-12.73, 3.34, 6.89], [-14.71, 2.57, 7.16], [-13.55, 5.3, 7.16], [-13.57, 2.94, 8.79], [-14.69, 0.21, 8.79], [-15.53, 2.17, 9.3], [-12.73, 4.9, 9.3], [-14.68, 4.12, 9.74], [-13.58, 1.39, 9.74], [-13.58, 4.45, 11.22], [-14.69, 1.73, 11.22], [-15.53, 3.68, 11.69], [-12.73, 0.95, 11.69], [-14.69, 0.18, 12.17], [-13.58, 2.91, 12.17], [-13.58, 0.53, 13.66], [-14.68, 3.26, 13.66], [-15.55, 5.2, 14.1], [-12.72, 2.47, 14.1], [-14.69, 1.7, 14.62], [-13.58, 4.43, 14.61], [-13.55, 2.07, 16.2], [-14.71, 4.79, 16.2], [-15.52, 1.29, 16.52], [-12.73, 4.03, 16.51], [-14.7, 3.2, 16.96], [-13.56, 0.46, 16.93], [-11.84, 2.09, 29.58], [-9.15, 4.81, 27.0], [-11.84, 2.09, 24.42], [-9.29, 5.01, 19.69], [-12.88, 2.24, 19.35], [-6.46, 2.09, 29.58], [-3.77, 4.81, 27.0], [-6.46, 2.09, 24.42], [-3.58, 4.83, 22.03], [-5.35, 2.2, 19.37], [-1.07, 2.09, 29.58], [-14.53, 4.81, 27.0], [-1.08, 2.09, 24.42], [-14.7, 4.84, 22.03], [-1.01, 2.16, 19.37]], "largest_force_eV_per_A": 0.05}, "notes_on_the_results": {"warnings": ["The joined cell has rearranged, moving an atom of K in K by 2.2 Å, and another search could end elsewhere."]}, "run_times": ["structure search with the learned potential PET-MAD and D3 (135 atoms): 229 s on 16 vCPUs (Intel Xeon).", "r²SCAN+rVV10 relaxation of a slab in our DFT code, 2 runs (15 to 135 atoms): 47 to 3,061 s each on 16 vCPUs (Intel Xeon).", "r²SCAN+rVV10 single point of a slab in our DFT code, 2 runs (15 to 135 atoms): 39 to 579 s each on 16 vCPUs (Intel Xeon).", "r²SCAN+rVV10 relaxation of a slab in our DFT code (120 atoms): 163 s on 16 vCPUs (Intel Xeon).", "r²SCAN+rVV10 single point of a slab in our DFT code (120 atoms): 154 s on 16 vCPUs (Intel Xeon)."]}